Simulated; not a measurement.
{"formula": "Y2FeGa6", "space_group": "Fm-3m", "property": "magnetic moments under pressure", "method": {"name": "r²SCAN, from cells of slightly less and more volume with the shape and atoms relaxed, at 0 K", "program": "dft", "known_error": "In our tests of r²SCAN on three strongly magnetic metals, the net moment's fall with pressure was within 12% of the measured one in two of them, but three times too small in YFe₂, and in 29 crystals whose d ln m/d ln V was 1 or more, another meta-GGA found no magnetic order in half, and typically differed by a factor of two in the rest."}, "notes": ["The remaining notes are on the crystal's structure and ground state.", "r²SCAN puts the magnetic metals Cr, Fe and Co too low in energy beside many of their compounds, so one that has been made can seem unstable, most of all where that element is among its competing phases.", "r²SCAN can give a metal moments that are too large, or that the real one lacks, and can choose the wrong order."], "structure": {"cell": {"a": 8.662}, "sites": [["Y", "8c", 0.25, 0.25, 0.25], ["Fe", "4a", 0, 0, 0], ["Ga", "24e", 0.2809, 0, 0]], "relaxed_in": "r²SCAN", "starting_structure": "a guess, made by putting other elements into another crystal's structure, and relaxing or resizing it with learned potentials"}, "values": {"log_moment_slope_with_log_volume": 1.51, "hydrostatic_bulk_modulus_GPa": 82.8}, "ground_state": {"method": "r²SCAN", "program": "dft", "energy_above_hull_meV_per_atom": 23, "magnetic_order": "ferromagnetic"}, "notes_on_the_results": {"notes": ["With 2% less and more volume (steps of 0.02 in ln V), and the shape and atoms relaxed, in the same magnetic order, the pressure changes by +1.74 and −1.57 GPa, which is a bulk modulus of 82.8 GPa.", "The integral of the spin density's size, which is 0.35 μB per atom, changes by −2.97% when squeezed and by +3.08% when stretched, so d ln m/d ln V is 1.51. The net moment changes by −0.083 and +0.092 μB per formula unit."]}, "run_times": {"this_property": ["r²SCAN relaxation in a fixed cell, 3 runs (9 atoms, 8×8×8 k-mesh, spin-polarised, 3 steps): 10 to 18 s each on 16 vCPUs (AMD EPYC), summing to 42 s."]}}